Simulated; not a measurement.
{"formula": "Rb2Ag2PuTe4", "space_group": "C2/m", "property": "band gap", "method": {"name": "HSE06, without phonons or spin–orbit coupling", "program": "dft", "known_error": "In our tests HSE06 left no gap in two magnets that are measured to have one of about 1 eV or more."}, "notes": ["The calculation keeps the crystal's symmetry, so it could miss a gap that needs orbitals or charges to order, or atoms to pair.", "The remaining notes are on the crystal's structure and ground state.", "A partly filled 5f shell has several states in r²SCAN, and a calculation can end in one that is up to 0.1 eV per atom above the lowest, with another gap and another ranking of the magnetic orders.", "The ground state's band edges weren't searched for again with spin–orbit coupling, so its gap with that may be too wide. The ground state's two gaps alone don't show whether spin–orbit coupling has inverted the bands.", "r²SCAN+rVV10 can choose the wrong magnetic order, or give one to a crystal that really has none."], "caution": "Some of these results are doubtful; see the notes after them.", "structure": {"cell": {"a": 16.35, "b": 4.493, "c": 8.587, "beta": 109.59}, "sites": [["Rb", "4i", 0.133, 0, 0.5707], ["Ag", "4i", 0.3163, 0, 0.0151], ["Pu", "2a", 0, 0, 0], ["Te", "4i", 0.1956, 0, 0.1942], ["Te", "4i", 0.4868, 0, 0.2389]], "relaxed_in": "r²SCAN+rVV10", "starting_structure": "a calculated one from the Alexandria database"}, "values": {"band_gap_eV": 0.0}, "ground_state": {"method": "r²SCAN+rVV10", "program": "dft", "energy_above_hull_meV_per_atom": 0, "band_gap_eV": 0.14, "band_gap_with_spin_orbit_eV": 0.14, "magnetic_order": "antiferromagnetic"}, "notes_on_the_results": {"notes": ["HSE06 closes the semilocal gap, though in our runs on magnetic salts it nearly always widened so narrow a gap, so its electrons may have settled in another state.", "The valence and conduction bands overlap, by at least 0.52 eV.", "The remaining notes are on the crystal's structure and ground state.", "The ground state's moments on plutonium are the spins alone, without the orbital moments that spin–orbit coupling brings. The real moments on plutonium, and their order, may be quite different, or they may vanish."]}, "run_times": {"this_property": ["HSE06 single point with band energies, 2 runs (18 atoms, 18 k-points, bands at 6 k-points, spin-polarised): 62 to 64 min each on 32 vCPUs (Intel Xeon).", "PBEsol+U single point, 3 runs (18 atoms, 8 k-points, spin-polarised): 37 s to 11 min each on 4 vCPUs (Intel Xeon), summing to 13 min.", "PBEsol+U search for the lowest filling of the orbitals (18 atoms, 8 k-points, spin-polarised, light settings): 16 min on 4 vCPUs (Intel Xeon).", "HSE06 single point with band energies, with its SCF unconverged, 4 runs (18 atoms, 18 k-points, bands at 6 k-points, spin-polarised): 3.8 to 10 min each on 32 vCPUs (Intel Xeon), summing to 31 min.", "Together these used 86 vCPU-hours."]}}